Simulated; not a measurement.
{"formula": "VMo14Cr", "space_group": "P4/mmm", "property": "optical response and colour of a metal", "method": {"name": "r²SCAN", "program": "dft", "known_error": "In our tests on 21 metals, its reflectance near 633 nm missed the measured one by 4 percentage points in the median, but by 19 to 28 in copper, TiN and AuAl₂, and in an earlier test by 38 in VN."}, "notes": ["The spectrum is that of independent particles, without local fields or spin–orbit coupling. The free electrons' damping isn't calculated, but taken as 0.1 eV. The transitions between bands are smeared by 0.1 eV, and their lifetimes, which would smooth peaks and dips, are left out.", "A reflectance is a flat surface's at normal incidence, and the colour is that of its mirror reflection in daylight. They and ε are means over polarisations. The film is free-standing and has that mean ε, and the sunlight is AM1.5G. The sphere is far smaller than the wavelength, and a value for a range is a mean over photon energy. The dip is the lowest clear local minimum from 390 to 750 nm, and its place is only rough.", "The lowest plasmon is taken as the first energy at which ε₁ rises through zero with an ε₂ under 2, or under 5 if that zero is sharp. The strongest peak of energy loss can lie far higher. Over 8 eV ε₁ often grazes zero, so the plasmon can be many eV wide, and another zero could have counted. Its energy hasn't been tested against measurement.", "The remaining notes are on the crystal's structure and ground state.", "r²SCAN puts the magnetic metals Cr, Fe and Co too low in energy beside many of their compounds, so one that has been made can seem unstable, most of all where that element is among its competing phases."], "structure": {"cell": {"a": 6.247, "c": 6.249}, "sites": [["V", "1a", 0, 0, 0], ["Mo", "1b", 0, 0, 0.5], ["Mo", "1d", 0.5, 0.5, 0.5], ["Mo", "2e", 0, 0.5, 0.5], ["Mo", "2f", 0, 0.5, 0], ["Mo", "8r", 0.2507, 0.2507, 0.2468], ["Cr", "1c", 0.5, 0.5, 0]], "relaxed_in": "r²SCAN", "starting_structure": "a calculated one from the Alexandria database"}, "values": {"unscreened_plasma_energy_of_free_electrons_eV": 6.87, "polarisation_of_plasmon_and_onset": "none, as they are those of the mean ε", "lowest_plasmon_eV": 11.17, "interband_onset_eV": null, "reflectance_percent": {"450 nm": 58, "550 nm": 60, "633 nm": 61, "650 nm": 61}, "permittivity_at_633_nm": {"ε1": 0.58, "ε2": 32}, "dip_in_reflectance": {"wavelength_nm": 400, "reflectance_percent": 56}, "interband_ε2": {"0.5 eV": 35, "0.75 eV": 24, "1 eV": 24, "1.25 eV": 26, "1.5 eV": 32, "2 eV": 31, "3 eV": 24, "5 eV": 18}, "colour_CIELAB": {"L*": 82, "a*": -1, "b*": 2, "C*": 2}, "sunlight_absorbed_by_an_opaque_piece_percent": 34, "daylight_through_a_10_nm_film_percent": 13, "width_of_hyperbolic_range_eV": 0.0, "absorption_of_a_small_sphere_in_water_um2_per_um3": {"400 to 700 nm": 9.2, "700 to 1350 nm": 4.1}, "mean_interband_ε2_from_800_to_2500_nm": 27}, "ground_state": {"method": "r²SCAN", "program": "dft", "energy_above_hull_meV_per_atom": 36, "magnetic_order": "none"}, "notes_on_the_results": {"notes": ["The free electrons' plasma energy is 6.87 eV (6.9 across c and 6.8 along c). The mean ε₁ first rises through zero at 1.45 eV, but with an ε₂ of 33 that is too damped to count as a plasmon. The lowest zero that is sharp, or has little loss, is the plasmon at 11.17 eV.", "Up to 8 eV, the mean ε₂ of the transitions between bands has local peaks of 34 at 1.7 eV and 5.1 at 7.8 eV. It is already over 1 at 0.3 eV, the lowest energy that is looked at, so no onset is given. A clear window, in which it stays under 1 just above the plasmon, is looked for only where the plasmon lies under 5 eV.", "The absorption of a small sphere of it in water has no strong, clear peak between 0.5 and 5 eV, but rises to 21 μm² per μm³ by 5 eV. The sphere's plasmon needs ε₁ near −3.5 and a small ε₂.", "From 3.73 eV to 3.89 eV, ε₁ is negative for one polarisation and positive for another. But to count as hyperbolic it has to be larger in size than ε₂ in both, and no such range is 0.05 eV wide. Within that stretch it comes nearest at 3.85 eV, where ε is 0.54 + 26i across c and −0.54 + 25i along c."]}, "run_times": {"this_property": ["r²SCAN single point with independent-particle optics (16 atoms, 250 k-points, 267 bands, k·p interpolation between the k-points): 5.2 min on 4 vCPUs (AMD EPYC)."]}}